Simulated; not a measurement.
{"formula": "Ta2O5", "space_group": "Pmmn", "property": "large polarons", "method": {"name": "r²SCAN, by Fröhlich's model and Feynman's solution of it, from the band masses, the Born charges and the vibrations at Γ", "program": "dft", "known_error": "In our tests on six simple semiconductors and halides, the electrons' coupling lay within 20% of the value that follows from measurements in five (listed by Devreese, arXiv:cond-mat/0004497) and was half of it in CuCl (whose measured phonon we took from memory), and holes, edges of d or f bands and compounds of Pb, Bi or Po weren't tested."}, "notes": ["Spin–orbit coupling is left out. Where an edge is made of the levels of Ta, other than s levels, it can change that carrier's mass severalfold, and the other values change with the mass.", "Masses are in electron masses, at the polar phonons' energy from each band edge, and α is the Fröhlich coupling. The model leaves out short-range forces, which can trap a carrier whatever its α.", "Here k is in the reciprocal vectors of the cell that is given.", "The remaining notes are on the crystal's structure and ground state.", "The gap in r²SCAN is typically 20 to 30% too narrow, by our tests."], "caution": "The crystal's structure or ground state is in some doubt; see the notes after the results.", "structure": {"origin_choice": 2, "cell": {"a": 3.837, "b": 13.004, "c": 3.876}, "sites": [["Ta", "4e", 0.25, 0.1041, 0.0299], ["O", "2a", 0.25, 0.25, 0.0062], ["O", "4e", 0.25, 0.1008, 0.5095], ["O", "4e", 0.25, 0.5649, 0.9973]], "relaxed_in": "r²SCAN", "starting_structure": "a calculated one from the Materials Project"}, "values": {"electron_frohlich_coupling": 2.0, "electron_polaron_binding_meV": 170, "electron_polaron_mass_m_e": 0.86, "hole_frohlich_coupling": null, "hole_polaron_binding_meV": null, "hole_polaron_mass_m_e": null, "mean_longitudinal_polar_phonon_meV": 84}, "ground_state": {"method": "r²SCAN", "program": "dft", "energy_above_hull_meV_per_atom": 14, "magnetic_order": "none"}, "notes_on_the_results": {"notes": ["ε∞ is 4.71 and ε₀ is 39.1, and 1/ε∞ − 1/ε₀, as a mean over directions, is 0.187. The longitudinal polar modes that screen most lie between 39 and 122 meV. One mean stands for them only roughly.", "Electrons, at Γ: the conductivity mass is 0.51, and α uses ⟨√m⟩² = 0.65. Summed over the polar modes, α is 2.00, and with a mean phonon of 83 meV the length √(ħ/2mω) is 8.4 Å. The polaron is bound by 170 meV, and its mass is 0.86. With the band's anisotropy, the coupling adds to the polaron's mass, to first order, as α = 2.62 would in a round band. By direction and band, the masses run from about 0.30 to 8.6 or more, so one mass stands for them only roughly. Another valley at a point near k = (0.22, 0, 0), 0.11 eV further from the gap, is left out.", "Holes, at the zone-boundary point k = (0.5, 0.5, 0.5): by our interpolation, one of their bands is flat, or curves the other way, in some direction, so no mass is given, and the model isn't applied.", "Each band within 0.12 eV of an edge is calculated out to 0.4 Å⁻¹ from it, and interpolated smoothly between the calculated directions. The conductivity mass is from the carriers' mean squared speed in those bands, by Boltzmann's weights. Their kT is set to two fifths of the phonons' energy, so that a parabolic band's current would be carried at that energy.", "For the coupling and the range of masses, a band is taken as a parabola in each direction, which understates α and the polaron's mass where it flattens further out. Where it doesn't reach the phonons' energy, the parabola is fitted where it comes nearest to that, and is rough. In the coupling, a split-off band counts by its Boltzmann factor at 300 K, or is left out if it's over 0.04 eV away and flat in some direction. A polaron's mass is the conductivity mass times the factor that Feynman's whole solution gives for the ellipsoid that best fits its band.", "The remaining notes are on the crystal's structure and ground state.", "The crystal lies 14 meV per atom above another structure of this formula, one built by analogy with a form of Nb₂O₅, in space group C2/c."]}, "run_times": {"this_property": ["r²SCAN DFPT Γ-point phonons, permittivity and Born charges with their ground state (14 atoms, 50 k-points, further k-points of its own for the field's response): 19 s on 16 vCPUs (AMD EPYC).", "r²SCAN single point with band energies, 6 runs (14 atoms, 50 k-points): from 5 s (bands at 7 k-points) to 24 s (bands at 169 k-points) on 4 vCPUs, summing to 70 s.", "Together these used 9.7 vCPU-minutes."]}}